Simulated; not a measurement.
{"formula": "Ca2VN3", "space_group": "Cmce", "property": "effective masses", "method": {"name": "r²SCAN without spin–orbit coupling or phonons, as the bare bands' conductivity masses, averaged over each edge's carriers at 300 K", "program": "The DFT code and BoltzTraP2 26.3.1", "known_error": "In our tests against HSE06 with spin–orbit coupling, r²SCAN's mean masses were 8% off for the electrons of 12 semiconductors and 13% off for the holes of nine, which were mostly too light."}, "notes": ["A carrier's mass is the harmonic mean over directions.", "The distance to the next band is the least at one k-point, among the states within 0.1 eV of the edge.", "The remaining notes are on the crystal's structure and ground state.", "The gap in r²SCAN is typically 20 to 30% too narrow, by our tests."], "caution": "The crystal's structure or ground state is in some doubt; see the notes after the results.", "structure": {"cell": {"a": 5.542, "b": 10.52, "c": 11.567}, "sites": [["Ca", "8f", 0, 0.045, 0.1469], ["Ca", "8f", 0, 0.1364, 0.5775], ["V", "8f", 0, 0.2496, 0.8392], ["N", "8e", 0.25, 0.3038, 0.25], ["N", "8f", 0, 0.084, 0.3648], ["N", "8f", 0, 0.1581, 0.966]], "relaxed_in": "r²SCAN", "starting_structure": "a guess, made by putting other elements into another crystal's structure, and relaxing or resizing it with learned potentials"}, "values": {"electron_mass_mₑ": 0.86, "electron_masses_by_direction_mₑ": {"along a": 0.41, "along c": 1.3, "along b": 4.5}, "electron_density_of_states_mass_mₑ": 1.2, "effective_density_of_conduction_states_at_300_K_per_cm3": 3.4e+19, "conduction_bottom_at": "Γ", "distance_to_the_next_conduction_band_eV": 0.2, "hole_mass_mₑ": 0.72, "hole_masses_by_direction_mₑ": {"along a": 0.32, "along c": 0.96, "along b": 27}, "hole_density_of_states_mass_mₑ": 1.7, "effective_density_of_valence_states_at_300_K_per_cm3": 5.6e+19, "valence_top_at": "Γ", "distance_to_the_next_valence_band_eV": 0.19}, "ground_state": {"method": "r²SCAN", "program": "dft", "energy_above_hull_meV_per_atom": 9, "magnetic_order": "none"}, "notes_on_the_results": {"notes": ["The remaining notes are on the crystal's structure and ground state.", "The crystal lies 9 meV per atom above another structure of this formula, a measured one (COD 8100807) in space group C2/c."]}, "run_times": {"this_property": ["r²SCAN single point with band energies, 6 runs (24 atoms, 32 k-points): from 12 s (bands at 40 k-points) to 29 s (bands at 320 k-points) on 16 vCPUs (AMD EPYC), summing to 2.2 min.", "BoltzTraP2, band interpolation and Boltzmann transport (24 atoms, 6 bands, 659 irreducible k-points): 15 s on 4 vCPUs (AMD EPYC).", "Together these used 36 vCPU-minutes."]}}